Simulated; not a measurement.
{"formula": "C16H12Br2N4Zn", "space_group": "P-1", "property": "electric field gradients and quadrupole couplings", "method": {"name": "r²SCAN+rVV10", "program": "dft", "known_error": "In our tests on 74 crystals, 83 quadrupole couplings of various elements lay typically 10% from the measured ones, and within 25% four times in five, though small ones can be far off."}, "notes": ["The gradients are for atoms at rest. Vzz is the tensor's principal value of largest size. A coupling is the size of eQVzz/h, for the isotope's tabulated quadrupole moment Q (Stone, IAEA, INDC(NDS)-0833, 2021). A site's number counts its element's sites in the structure's order.", "Our tests had no ²H, and no ¹⁴N in a molecule. Where water or a CH₃, NH₃ or NH₄ group turns, a measured coupling is an average, and can be far smaller.", "The remaining notes are on the crystal's structure and ground state.", "In a crystal of molecules, the gap in r²SCAN+rVV10 was typically 35 to 45% narrower than by G₀W₀ in our tests."], "caution": "Some of these results are doubtful; see the notes after them.", "structure": {"cell": {"a": 7.202, "b": 8.268, "c": 13.894, "alpha": 84.43, "beta": 76.31, "gamma": 88.35}, "sites": [["Zn", "2i", 0.0364, 0.1686, 0.2585], ["C", "2i", 0.1854, 0.6423, 0.154], ["C", "2i", 0.1915, 0.6234, 0.4848], ["C", "2i", 0.2193, 0.3569, 0.956], ["C", "2i", 0.2307, 0.2486, 0.6067], ["C", "2i", 0.3094, 0.3436, 0.666], ["C", "2i", 0.3102, 0.4982, 0.9114], ["C", "2i", 0.3226, 0.2114, 0.9653], ["C", "2i", 0.3398, 0.8015, 0.5985], ["C", "2i", 0.3396, 0.1999, 0.5187], ["C", "2i", 0.3826, 0.3652, 0.1686], ["C", "2i", 0.3858, 0.6508, 0.1158], ["C", "2i", 0.3875, 0.6609, 0.4515], ["C", "2i", 0.4664, 0.7559, 0.5111], ["C", "2i", 0.4824, 0.7939, 0.071], ["C", "2i", 0.4898, 0.5042, 0.124], ["C", "2i", 0.4978, 0.3895, 0.6369], ["N", "2i", 0.0801, 0.6705, 0.5661], ["N", "2i", 0.0933, 0.5086, 0.1936], ["N", "2i", 0.1584, 0.7606, 0.6231], ["N", "2i", 0.1957, 0.369, 0.2007], ["H", "2i", 0.0657, 0.355, 0.985], ["H", "2i", 0.0817, 0.2133, 0.6311], ["H", "2i", 0.0974, 0.7512, 0.1511], ["H", "2i", 0.1244, 0.5504, 0.4415], ["H", "2i", 0.2186, 0.3828, 0.7337], ["H", "2i", 0.2327, 0.6111, 0.9025], ["H", "2i", 0.2437, 0.1035, 1.0007], ["H", "2i", 0.2788, 0.129, 0.472], ["H", "2i", 0.3874, 0.8738, 0.6494], ["H", "2i", 0.402, 0.9061, 0.0671], ["H", "2i", 0.4509, 0.2477, 0.1785], ["H", "2i", 0.4394, 0.5366, 0.3189], ["Br", "2i", 0.1345, 0.9245, 0.8516], ["Br", "2i", 0.2588, 0.9767, 0.3031]], "relaxed_in": "r²SCAN+rVV10", "starting_structure": "a measured one from the Crystallography Open Database"}, "values": {"sites": {"Zn": {"Vzz_1e21_V_per_m2": -1.91, "asymmetry": 0.9, "isotope": "67Zn", "quadrupole_coupling_size_MHz": 5.63, "highest_NQR_line_MHz": 1.51}, "C1": {"Vzz_1e21_V_per_m2": 3.5, "asymmetry": 0.39}, "C2": {"Vzz_1e21_V_per_m2": 3.52, "asymmetry": 0.39}, "C3": {"Vzz_1e21_V_per_m2": 3.46, "asymmetry": 0.1}, "C4": {"Vzz_1e21_V_per_m2": 3.68, "asymmetry": 0.11}, "C5": {"Vzz_1e21_V_per_m2": 3.8, "asymmetry": 0.13}, "C6": {"Vzz_1e21_V_per_m2": 3.29, "asymmetry": 0.26}, "C7": {"Vzz_1e21_V_per_m2": 3.82, "asymmetry": 0.11}, "C8": {"Vzz_1e21_V_per_m2": 3.57, "asymmetry": 0.57}, "C9": {"Vzz_1e21_V_per_m2": 3.3, "asymmetry": 0.27}, "C10": {"Vzz_1e21_V_per_m2": 3.63, "asymmetry": 0.55}, "C11": {"Vzz_1e21_V_per_m2": 3.18, "asymmetry": 0.09}, "C12": {"Vzz_1e21_V_per_m2": 3.19, "asymmetry": 0.08}, "C13": {"Vzz_1e21_V_per_m2": 2.96, "asymmetry": 0.17}, "C14": {"Vzz_1e21_V_per_m2": 3.06, "asymmetry": 0.23}, "C15": {"Vzz_1e21_V_per_m2": 2.93, "asymmetry": 0.14}, "C16": {"Vzz_1e21_V_per_m2": 2.93, "asymmetry": 0.28}, "N1": {"Vzz_1e21_V_per_m2": -10.8, "asymmetry": 0.24, "isotope": "14N", "quadrupole_coupling_size_MHz": 5.33, "highest_NQR_line_MHz": 4.31}, "N2": {"Vzz_1e21_V_per_m2": -11.0, "asymmetry": 0.19, "isotope": "14N", "quadrupole_coupling_size_MHz": 5.45, "highest_NQR_line_MHz": 4.35}, "N3": {"Vzz_1e21_V_per_m2": -7.02, "asymmetry": 0.48, "isotope": "14N", "quadrupole_coupling_size_MHz": 3.47, "highest_NQR_line_MHz": 3.02}, "N4": {"Vzz_1e21_V_per_m2": -7.18, "asymmetry": 0.46, "isotope": "14N", "quadrupole_coupling_size_MHz": 3.55, "highest_NQR_line_MHz": 3.07}, "H1": {"Vzz_1e21_V_per_m2": 2.87, "asymmetry": 0.04, "isotope": "2H", "quadrupole_coupling_size_MHz": 0.199, "highest_NQR_line_MHz": 0.151}, "H2": {"Vzz_1e21_V_per_m2": 2.76, "asymmetry": 0.05, "isotope": "2H", "quadrupole_coupling_size_MHz": 0.19, "highest_NQR_line_MHz": 0.145}, "H3": {"Vzz_1e21_V_per_m2": 2.66, "asymmetry": 0.07, "isotope": "2H", "quadrupole_coupling_size_MHz": 0.184, "highest_NQR_line_MHz": 0.141}, "H4": {"Vzz_1e21_V_per_m2": 2.65, "asymmetry": 0.09, "isotope": "2H", "quadrupole_coupling_size_MHz": 0.183, "highest_NQR_line_MHz": 0.141}, "H5": {"Vzz_1e21_V_per_m2": 2.78, "asymmetry": 0.06, "isotope": "2H", "quadrupole_coupling_size_MHz": 0.192, "highest_NQR_line_MHz": 0.147}, "H6": {"Vzz_1e21_V_per_m2": 2.72, "asymmetry": 0.07, "isotope": "2H", "quadrupole_coupling_size_MHz": 0.188, "highest_NQR_line_MHz": 0.144}, "H7": {"Vzz_1e21_V_per_m2": 2.82, "asymmetry": 0.05, "isotope": "2H", "quadrupole_coupling_size_MHz": 0.195, "highest_NQR_line_MHz": 0.149}, "H8": {"Vzz_1e21_V_per_m2": 2.74, "asymmetry": 0.06, "isotope": "2H", "quadrupole_coupling_size_MHz": 0.189, "highest_NQR_line_MHz": 0.145}, "H9": {"Vzz_1e21_V_per_m2": 2.65, "asymmetry": 0.06, "isotope": "2H", "quadrupole_coupling_size_MHz": 0.183, "highest_NQR_line_MHz": 0.14}, "H10": {"Vzz_1e21_V_per_m2": 2.9, "asymmetry": 0.07, "isotope": "2H", "quadrupole_coupling_size_MHz": 0.2, "highest_NQR_line_MHz": 0.154}, "H11": {"Vzz_1e21_V_per_m2": 2.64, "asymmetry": 0.06, "isotope": "2H", "quadrupole_coupling_size_MHz": 0.183, "highest_NQR_line_MHz": 0.14}, "H12": {"Vzz_1e21_V_per_m2": 2.9, "asymmetry": 0.06, "isotope": "2H", "quadrupole_coupling_size_MHz": 0.201, "highest_NQR_line_MHz": 0.154}, "Br1": {"Vzz_1e21_V_per_m2": 22.8, "asymmetry": 0.06, "Vzz_axis": "towards a neighbouring Zn", "isotope": "79Br", "quadrupole_coupling_size_MHz": 170, "highest_NQR_line_MHz": 85.2}, "Br2": {"Vzz_1e21_V_per_m2": 22.4, "asymmetry": 0.05, "Vzz_axis": "towards a neighbouring Zn", "isotope": "79Br", "quadrupole_coupling_size_MHz": 167, "highest_NQR_line_MHz": 83.5}}}, "ground_state": {"method": "r²SCAN+rVV10", "program": "dft", "energy_above_hull_meV_per_atom": 266, "magnetic_order": "none"}, "notes_on_the_results": {"notes": ["By Löwdin's projections, Br1's p orbital along the axis of Vzz holds 1.78 electrons, and the two across it 1.95 each on average; Br2's p orbital along the axis of Vzz holds 1.79 electrons, and the two across it 1.95 each on average. These counts move charge from anions to cations, so they compare only between sites with like neighbours, and to about 0.03 electron. In our tests an imbalance of under 0.2 electron followed the gradient poorly.", "Where the asymmetry is near 1, Vzz's sign and axis say little.", "The remaining notes are on the crystal's structure and ground state.", "Its volume ends 6% smaller than in the measured structure from which it began. The calculation leaves out thermal and zero-point expansion."]}, "run_times": {"this_property": ["r²SCAN+rVV10 single point with electric field gradients (70 atoms, 60 k-points): 55 s on 16 vCPUs (Intel Xeon).", "r²SCAN+rVV10 single point (70 atoms, 60 k-points): 90 s on 16 vCPUs (Intel Xeon).", "Together these used 39 vCPU-minutes."]}}